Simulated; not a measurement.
{"material": "bilayer Al₂Te₃", "family": "van der Waals bilayers", "design": {"layer": "Al2Te3"}, "joint": "bilayer Al₂Te₃", "method": "Two layers in vacuum, at 0 K, with their atoms and lattice relaxed in r²SCAN+rVV10 (PAW, 500 eV, and 700 eV for the lattice). They are also pressed up to 1.2 Å closer and relaxed again, and the lower minimum is kept. Stiffnesses are those between the layers' centres of mass, with each plane of atoms free to move as a whole, and that for shear is the mean of two directions. The parted layers keep the joint's lattice. Where a crystal has two unlike gaps that alternate, only one is calculated. Band gaps are found on a k-mesh, where any spin–orbit shift is r²SCAN's, and any shift to HSE06 is interpolated from a mesh that may be coarser. Energies and forces have no spin–orbit coupling or dipole correction. No other stacking, magnetic order or charge-density wave is sought.", "check_against_measurements": {"summary": "Against the shear modes of few-layer graphene, hBN and 18 stacks of chalcogenides, measured by Raman scattering or pump and probe, the mean shear stiffness was 38% off in a change between two of them, and it met the check's bar only without Bi₂Te₃ (Zhao et al., 2014), which had been set aside beforehand. It was too low in every case, and by 26 to 62% in the tellurides, among them MnBi₂Te₄ (Bartram et al., 2022), the only magnet or ternary, and one crystal's softer direction was threefold off (Froehlicher et al., 2017). Against breathing modes the normal stiffness was too low in 17 of 20 crystals, and most of its error is from Bi₂Te₃ and MnBi₂Te₄, whose measurements others contradict. The gap was 0.15 Å wider on average than 26 bulk crystals' (Crystallography Open Database), or 0.08 Å without the four whose outermost atoms are pnictogens. The work of separation missed its bar, and at 0.19 J/m² off in a change did no better than predicting none.", "properties": {"shear stiffness": {"bar": "met", "least_change_taken_as_resolved": "40%"}, "normal stiffness": {"bar": "missed, with an error in a change of 76% on all 20 crystals, against a bar of 28%, and 104% for predicting no change", "least_change_taken_as_resolved": "80%"}, "gap between the layers": {"bar": "missed, with an error in a change of 0.33 Å, against a bar of 0.15, and 0.64 for predicting no change", "least_change_taken_as_resolved": "0.35 Å"}}, "failed": {"work of separation": "an error in a change of 0.19 J/m², against a bar of 0.10 and 0.19 for predicting no change"}}, "start": "The layers began as they lie in a library's structure of the crystal, in space group 14, which a learned potential had relaxed. Their gap began at 3.31 Å. Once relaxed, they were pressed 1.2 Å closer and relaxed again, which led to the same energy, within 0.002 J/m².", "spins": "The calculation has no spin polarisation.", "k_mesh": [8, 5], "values": {"normal_stiffness_GPa_per_nm": 37.6, "breathing_mode_per_cm": 25.9, "breathing_mode_share_of_rigid_motion": 1.0, "shear_stiffness_GPa_per_nm": 8.9, "shear_modes_per_cm": [12.3, 12.9], "gap_between_outermost_nuclei_angstrom": 2.913, "nearest_atoms": "Te–Te", "nearest_distance_angstrom": 4.1, "work_of_separation_J_per_m2": 0.212, "rigid_pull_angstrom_and_J_per_m2": [[-0.362, 0.0368], [-0.182, 0.0078], [-0.002, 0.0], [0.178, 0.0052], [0.358, 0.0178], [0.538, 0.0342], [0.718, 0.0518], [0.898, 0.0692], [1.078, 0.0855]], "one_layer_as_it_lies_in_the_joint": {"method": "HSE06 plus r²SCAN's spin–orbit shift", "band_gap_eV": 2.47}, "bilayer": {"method": "HSE06 plus r²SCAN's spin–orbit shift", "band_gap_eV": 2.41}}, "structure_before_relaxing": {"lattice_angstrom": [[7.3185, 0.0, 0.0], [0.0, 13.1723, 0.0], [0.0, 0.0, 25.92]], "symbols": ["Al", "Te", "Te", "Te", "Te", "Al", "Al", "Al", "Al", "Te", "Te", "Te", "Te", "Te", "Te", "Te", "Al", "Al", "Al", "Te", "Al", "Te", "Te", "Te", "Te", "Al", "Al", "Al", "Al", "Te", "Te", "Te", "Te", "Te", "Te", "Te", "Al", "Al", "Al", "Te"], "positions_angstrom": [[3.095, 3.305, 10.064], [0.679, 3.396, 11.304], [4.35, 5.352, 11.277], [3.1, 3.123, 7.498], [4.236, 1.031, 10.954], [6.821, 1.251, 10.231], [6.76, 5.408, 10.016], [3.162, 7.481, 10.178], [4.185, 0.894, 8.261], [6.769, 1.101, 7.542], [0.624, 12.207, 10.988], [6.723, 5.621, 7.451], [0.577, 7.687, 10.897], [4.246, 9.71, 10.941], [3.11, 7.618, 7.484], [2.996, 11.938, 7.161], [0.586, 11.994, 8.422], [0.525, 7.837, 8.207], [4.251, 9.891, 8.374], [6.668, 9.983, 7.134], [4.279, 9.867, 15.856], [3.138, 12.141, 14.966], [3.024, 7.821, 14.643], [6.695, 9.776, 14.616], [4.274, 10.049, 18.422], [0.553, 11.922, 15.689], [3.189, 12.278, 17.659], [4.213, 5.692, 15.742], [0.614, 7.765, 15.904], [0.605, 12.071, 18.378], [6.751, 0.965, 14.932], [4.378, 1.235, 18.759], [3.128, 3.463, 14.979], [6.797, 5.485, 15.023], [4.264, 5.555, 18.436], [0.651, 7.551, 18.469], [6.788, 1.178, 17.498], [3.123, 3.281, 17.546], [6.849, 5.335, 17.713], [0.707, 3.19, 18.786]], "layer": [0, 0, 0, 0, 0, 0, 0, 0, 0, 0, 0, 0, 0, 0, 0, 0, 0, 0, 0, 0, 1, 1, 1, 1, 1, 1, 1, 1, 1, 1, 1, 1, 1, 1, 1, 1, 1, 1, 1, 1]}, "structure": {"lattice_angstrom": [[7.2096, 0.0015, 0.0], [0.0028, 12.8225, 0.0], [0.0, 0.0, 25.92]], "symbols": ["Al", "Te", "Te", "Te", "Te", "Al", "Al", "Al", "Al", "Te", "Te", "Te", "Te", "Te", "Te", "Te", "Al", "Al", "Al", "Te", "Al", "Te", "Te", "Te", "Te", "Al", "Al", "Al", "Al", "Te", "Te", "Te", "Te", "Te", "Te", "Te", "Al", "Al", "Al", "Te"], "positions_angstrom": [[3.046, 3.182, 10.247], [0.682, 3.259, 11.504], [4.305, 5.188, 11.458], [3.018, 3.064, 7.704], [4.179, 0.923, 11.091], [6.738, 1.161, 10.39], [6.672, 5.223, 10.193], [3.137, 7.287, 10.344], [4.13, 0.864, 8.415], [6.689, 1.101, 7.715], [0.657, 11.773, 11.067], [6.632, 5.354, 7.65], [0.57, 7.503, 11.016], [4.237, 9.51, 11.016], [3.098, 7.334, 7.669], [2.978, 11.615, 7.236], [0.617, 11.653, 8.514], [0.529, 7.56, 8.345], [4.216, 9.613, 8.467], [6.596, 9.673, 7.228], [4.222, 9.642, 15.675], [3.088, 11.901, 14.831], [2.962, 7.636, 14.464], [6.585, 9.565, 14.418], [4.249, 9.76, 18.218], [0.53, 11.663, 15.532], [3.137, 11.96, 17.507], [4.13, 5.537, 15.578], [0.595, 7.601, 15.729], [0.578, 11.723, 18.207], [6.61, 1.051, 14.855], [4.29, 1.209, 18.686], [3.03, 3.314, 14.906], [6.697, 5.321, 14.906], [4.17, 5.49, 18.253], [0.636, 7.47, 18.272], [6.65, 1.171, 17.408], [3.051, 3.211, 17.455], [6.738, 5.264, 17.577], [0.671, 3.151, 18.694]], "layer": [0, 0, 0, 0, 0, 0, 0, 0, 0, 0, 0, 0, 0, 0, 0, 0, 0, 0, 0, 0, 1, 1, 1, 1, 1, 1, 1, 1, 1, 1, 1, 1, 1, 1, 1, 1, 1, 1, 1, 1]}, "run_times": ["r²SCAN+rVV10 relaxation of the lattice in the DFT code, 2 runs (40 atoms): 713 to 846 s each on 16 vCPUs (AMD EPYC).", "r²SCAN+rVV10 relaxation, 3 runs (20 to 40 atoms): 69 to 306 s each on 16 vCPUs (AMD EPYC).", "r²SCAN+rVV10 single points, 16 runs (40 atoms): 312 to 2,103 s each on 16 vCPUs (AMD EPYC, Intel Xeon).", "r²SCAN+rVV10 band edges, 4 runs (20 to 40 atoms): 26 to 123 s each on 16 vCPUs (AMD EPYC).", "r²SCAN spin–orbit band edges, 2 runs (20 to 40 atoms): 263 to 911 s each on 60 vCPUs (AMD EPYC).", "HSE06 band edges, 2 runs (20 to 40 atoms): 214 to 8,736 s each on 16 vCPUs (AMD EPYC)."]}